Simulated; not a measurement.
{"formula": "PdMo(NH3)4O4", "space_group": "I4_1/amd", "property": "electric field gradients and quadrupole couplings", "method": {"name": "r²SCAN+rVV10", "program": "dft", "known_error": "In our tests on 74 crystals, 83 quadrupole couplings of various elements lay typically 10% from the measured ones, and within 25% four times in five, though small ones can be far off."}, "notes": ["The gradients are for atoms at rest. Vzz is the tensor's principal value of largest size. A coupling is the size of eQVzz/h, for the isotope's tabulated quadrupole moment Q (Stone, IAEA, INDC(NDS)-0833, 2021). A site's number counts its element's sites in the structure's order.", "Our tests had no ²H, and no ¹⁴N in a molecule. Where water or a CH₃, NH₃ or NH₄ group turns, a measured coupling is an average, and can be far smaller.", "The remaining notes are on the crystal's structure and ground state.", "In a crystal of molecules, the gap in r²SCAN+rVV10 was typically 35 to 45% narrower than by G₀W₀ in our tests."], "values": {"sites": {"Pd": {"Vzz_1e21_V_per_m2": null}, "Mo": {"Vzz_1e21_V_per_m2": 1.3, "asymmetry": 0.0, "isotope": "95Mo", "quadrupole_coupling_size_MHz": 0.693, "highest_NQR_line_MHz": 0.208}, "O": {"Vzz_1e21_V_per_m2": 1.13, "asymmetry": 0.2, "isotope": "17O", "quadrupole_coupling_size_MHz": 0.698, "highest_NQR_line_MHz": 0.208}, "N": {"Vzz_1e21_V_per_m2": -2.77, "asymmetry": 0.1, "Vzz_axis": "at 64° to the line to its nearest atom, an H", "isotope": "14N", "quadrupole_coupling_size_MHz": 1.37, "highest_NQR_line_MHz": 1.06}, "H1": {"Vzz_1e21_V_per_m2": 2.93, "asymmetry": 0.07, "isotope": "2H", "quadrupole_coupling_size_MHz": 0.203, "highest_NQR_line_MHz": 0.155}, "H2": {"Vzz_1e21_V_per_m2": 3.09, "asymmetry": 0.06, "isotope": "2H", "quadrupole_coupling_size_MHz": 0.214, "highest_NQR_line_MHz": 0.163}}}, "structure": {"origin_choice": 2, "cell": {"a": 7.394, "c": 15.436}, "sites": [["Pd", "4a", 0, 0.75, 0.125], ["Mo", "4b", 0, 0.25, 0.375], ["O", "16h", 0, 0.0538, 0.3094], ["N", "16h", 0, 0.0264, 0.1254], ["H", "16h", 0, 0.0614, 0.19], ["H", "32i", 0.1113, 0.0835, 0.0968]], "relaxed_in": "r²SCAN+rVV10", "starting_structure": "a calculated one from the Materials Project"}, "ground_state": {"method": "r²SCAN+rVV10", "program": "dft", "energy_above_hull_meV_per_atom": 0, "magnetic_order": "none"}, "notes_on_the_results": {"notes": ["In 10²¹ V/m², Vzz comes out as −2.9 (asymmetry 0.00) at Pd. That isn't given as a value, since it's what is left of large parts that cancel, on which our codes have disagreed.", "Among the atoms of N, Vzz lies along 4 different directions.", "By Löwdin's projections, N's p orbital along the axis of Vzz holds 1.58 electrons, and the two across it 1.37 each on average. These counts move charge from anions to cations, so they compare only between sites with like neighbours, and to about 0.03 electron. In our tests such counts followed large changes of a gradient, but not always those of about 10%."]}, "run_times": {"this_property": ["r²SCAN+rVV10 single point with electric field gradients (44 atoms, 5×5×5 k-mesh): 12 s on 16 vCPUs (AMD EPYC).", "r²SCAN+rVV10 single point (44 atoms, 5×5×5 k-mesh): 15 s on 16 vCPUs (AMD EPYC).", "Together these used 7.2 vCPU-minutes."]}}